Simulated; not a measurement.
{"formula": "Th2Pd2In", "space_group": "P4/mbm", "property": "orbital make-up of the electronic states", "method": {"name": "r²SCAN, with Löwdin's projections of the states", "program": "our DFT code", "known_error": "In our tests on 61 crystals, our DFT code and VASP agreed within 0.05 eV on a centre and 1 point on a share nine times in ten, but another choice of orbitals often changes a share by 10 to 60% of itself, and typically moves a centre by 0.1 eV, or by 0.3 for an early metal's d and 0.7 for a metal's p."}, "notes": ["Our DFT code projects the states on free atoms' orbitals, made orthogonal by Löwdin's method, and our own script averages over energy, so counts and shares are approximate.", "A shell's centre is the mean energy of the middle 80% of its filled states, over all its element's atoms, and its marks are the means around their 10% and 90% points. Its count includes its share of the bonds, so a formally empty shell has one too.", "Energies are from the Fermi level, and states are counted down to −12 eV, or −17 for Th 6d, In 5s and In 5p. A shell may have gaps between its marks, so its centre is a mean and needn't be a level. Weight in a distant band can pull a mark far out, and the centre too.", "Densities of states are of both spins, and are converged to about 5%, except beside narrow peaks and in dips. Those at the Fermi level are averaged over about 0.1 eV, so beside a steep edge they take in its tail.", "The rest of the states lies in shells that aren't named, such as most elements' outer s, or in no orbital, as between the atoms. Most metals' empty p shells aren't projected on, so their neighbours' counts and shares take in part of that weight.", "The d shell of Th is wide enough to take in part of the neighbours' states, so its weight in the filled states and at the Fermi level can be too high.", "The f shell of Th is empty in the free atom, so its count is mixed in from other states, and its weight in the filled states and at the Fermi level depends much on the projection.", "These states are calculated without spin–orbit coupling, which would split In 5p, Th 5f and Th 6d."], "structure": {"cell": {"a": 7.891, "c": 3.861}, "sites": [["Th", "4g", 0.1759, 0.6759, 0], ["Pd", "4h", 0.3719, 0.8719, 0.5], ["In", "2b", 0, 0, 0.5]], "relaxed_in": "r²SCAN", "starting_structure": "a calculated one from the Open Quantum Materials Database"}, "values": {"filled_shells": {"Th 6d": {"electrons_per_atom": 2.7, "centre_eV": -2.47, "lower_mark_eV": -5.1, "upper_mark_eV": -0.3}, "Th 5f": {"electrons_per_atom": 0.5, "centre_eV": -1.97, "lower_mark_eV": -4.3, "upper_mark_eV": -0.2}, "Pd 4d": {"electrons_per_atom": 9.1, "centre_eV": -3.83, "lower_mark_eV": -4.7, "upper_mark_eV": -2.8}, "In 5s": {"electrons_per_atom": 1.2, "centre_eV": -5.51, "lower_mark_eV": -6.8, "upper_mark_eV": -2.0}, "In 5p": {"electrons_per_atom": 2.1, "centre_eV": -2.04, "lower_mark_eV": -4.4, "upper_mark_eV": -0.3}}, "states_at_the_fermi_level_per_eV_per_atom": 0.7, "mean_states_per_eV_per_atom_in_ranges_from_the_fermi_level": {"−1.5 to 0 eV": 0.61, "−0.3 to 0 eV": 0.84, "0 to 0.3 eV": 0.55, "0 to 1.5 eV": 0.75}, "shares_at_the_fermi_level_percent": {"Th 6d": 51, "Th 5f": 15, "In 5p": 14, "Pd 4d": 7, "In 5s": 1, "the rest": 12}, "states_at_the_fermi_level_per_eV_per_atom_of_its_element": {"Th 6d": 0.89, "Th 5f": 0.26, "Pd 4d": 0.12, "In 5s": 0.031, "In 5p": 0.51}}, "ground_state": {"method": "r²SCAN", "program": "our DFT code", "energy_above_hull_meV_per_atom": 0, "magnetic_order": "none"}, "notes_on_the_results": {"notes": ["Within 1.5 eV of the Fermi level the density of states, per eV and atom and averaged over about 0.1 eV, is highest (1.49) at the upper end of that range. Within 1.5 eV of the Fermi level it is lowest (0.50) at −1.30 eV."]}, "run_times": {"this_property": ["Our DFT code, r²SCAN single point with density of states (10 atoms, 225 k-points, 1,377-point k-mesh for the density of states): 23 s on 16 vCPUs (AMD EPYC)."]}}